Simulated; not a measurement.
{"formula": "Ni5Zn2Ga", "space_group": "I4/mmm", "property": "relaxed structure and formation energy", "method": {"name": "r²SCAN", "program": "dft", "known_error": "On alloys and other crystals with few anions or none in our tests, it missed measured formation enthalpies by 0.05 eV per atom and volumes by 1.5% on average. Its competing phases and elements may have used any of our builds. Put on one zero, their energies agreed within 0.13 meV per atom in nine of ten, but about one magnetic run in fifty ended in another state."}, "notes": ["A learned potential took the relaxation's first steps, and DFT finished it. No distortion of lower symmetry was looked for, except any that an order of spins or orbitals brings, so the crystal may be unstable against one.", "The hull is built from a list of measured and predicted phases of these elements, in the same method. Most of those were relaxed by a learned potential and then loosely by DFT, which in a few left the potential's cell as it was.", "In our tests the cohesive energies of 22 transition metals missed by 0.4 eV per atom on average, and a compound carries its elements' errors in proportion.", "The states at the Fermi level are averaged over about 0.1 eV.", "A label such as Ni1 counts that element's sites, in the structure's order.", "The formation energy is relative to ferromagnetic fcc Ni, hcp Zn and α-Ga.", "Our list of phases has no other structure of this formula, so none was compared."], "structure": {"cell": {"a": 3.748, "c": 12.873}, "sites": [["Ni", "2a", 0, 0, 0], ["Ni", "8g", 0, 0.5, 0.1233], ["Zn", "4e", 0, 0, 0.2485], ["Ga", "2b", 0, 0, 0.5]], "relaxed_in": "r²SCAN", "before_relaxation": {"source": "a calculated one from the Alexandria database", "space_group": "I4/mmm", "cell": {"a": 3.779, "c": 13.215}, "sites": [["Ni", "2a", 0, 0, 0], ["Ni", "8g", 0, 0.5, 0.1232], ["Zn", "4e", 0, 0, 0.2487], ["Ga", "2b", 0, 0, 0.5]]}}, "values": {"formation_energy_eV_per_atom": -0.243, "energy_above_hull_meV_per_atom": 23, "cohesive_energy_eV_per_atom": 3.87, "band_gap_eV": 0.0, "states_at_fermi_level_per_eV_per_atom": 0.54, "unenhanced_sommerfeld_coefficient_mJ_per_K2_per_mol_of_atoms": 1.27, "density_g_per_cm3": 9.07, "volume_Å3_per_atom": 11.3, "magnetic_order": "none", "dimensions_of_bonding": 3, "is_polar": false, "nearest_neighbours_Å": {"Ni–Ga": 2.46, "Ni–Ni": 2.46, "Ni–Zn": 2.47}, "neighbours": {"Ni1": "8 Ni at 2.46 Å and 4 Ga at 2.65 Å [cuboctahedron]", "Ni2": "6 Ni (2 at 2.46 and 4 at 2.65 Å), 2 Ga at 2.46 Å and 4 Zn (2 at 2.47 and 2 at 2.50 Å) [cuboctahedron]", "Zn": "8 Ni (4 at 2.47 and 4 at 2.50 Å) and 4 Zn at 2.65 Å [cuboctahedron]", "Ga": "12 Ni (8 at 2.46 and 4 at 2.65 Å) [cuboctahedron]"}, "shortest_distances_of_other_pairs_Å": {"Zn–Ga": 3.24, "Ga–Ga": 3.75}, "lowest_mixture_of_other_formulas": [{"formula": "Ni3Ga", "space_group": "Pm-3m", "share_of_atoms": 0.5, "formation_energy_eV_per_atom": -0.278, "structure_is_from": "the Materials Project"}, {"formula": "NiZn", "space_group": "P4/mmm", "share_of_atoms": 0.5, "formation_energy_eV_per_atom": -0.254, "structure_is_from": "the Materials Project"}], "energy_above_that_mixture_meV_per_atom": 23}, "notes_on_the_results": {"notes": ["The relaxed crystal is itself among the listed phases, one from Alexandria.", "No state is clearly lower than this one, of those found from six collinear starts."]}, "run_times": {"relaxation_and_ground_state": ["The learned potential PET-OMat, first guess at the structure, which DFT may not use (8 atoms): 7 s on 4 vCPUs (AMD EPYC).", "r²SCAN single point, 10 runs: from 7 s (8 atoms, 576 k-points, light settings) to 24 s (16 atoms, 196 k-points, spin-polarised, light settings) on 4 vCPUs (AMD EPYC), summing to 2.1 min.", "r²SCAN single point, 3 runs (16 atoms, spin-polarised): from 15 s (200 k-points, light settings) to 35 s (512 k-points) on 16 vCPUs (AMD EPYC), summing to 78 s.", "r²SCAN relaxation, 3 runs (8 atoms): from 9 s (1,125 k-points, 4 steps) to 18 s (400 k-points, spin-polarised, 8 steps) on 16 vCPUs (AMD EPYC), summing to 42 s.", "r²SCAN single point with band energies (8 atoms, 512 k-points, bands at 223 k-points): 17 s on 4 vCPUs (AMD EPYC).", "Together these used 42 vCPU-minutes."]}}